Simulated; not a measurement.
{"material": "amorphous In₄₈Sn₂₅Ga₁₈Al₉ oxide", "nominal_atomic_percent": {"Al": 3.43, "Ga": 6.86, "In": 18.29, "O": 61.9, "Sn": 9.52}, "how_its_cells_were_made": "The learned potential PET-MAD-S 1.6 cooled 6 melts of about 100 atoms (starting temperature 3700 to 4100 K) at 81 to 89 K/ps, with its pressure corrected to DFT's, to 45% of their starting temperature, and then to 300 K in a few ps. VASP, in r²SCAN+rVV10 without spin, then relaxed each glass's atoms and volume at 0 K. Springs kept the hot anions from pairing. So fast a quench leaves more disorder than a real glass has, and the composition may really crystallise or unmix.", "cell": "Number 2 of 6. One cell's values scatter about the glass's.", "atoms_in_the_cell": {"Al": 4, "Ga": 7, "In": 19, "O": 63, "Sn": 9}, "structure": {"method": "A learned potential's quench, last relaxed in r²SCAN+rVV10 by our DFT code.", "cubic_cell_side_angstrom": 10.897, "positions_angstrom": {"Al": [[4.42, 0.56, 6.52], [6.88, 2.42, 5.55], [1.38, 8.2, 0.9], [2.95, 3.7, 6.86]], "Ga": [[5.44, 5.53, 5.88], [0.23, 4.27, 7.98], [8.13, 7.24, 0.19], [7.09, 4.25, 0.34], [3.84, 9.93, 2.23], [9.69, 8.06, 8.23], [4.83, 7.91, 0.03]], "In": [[9.39, 4.2, 5.19], [4.07, 0.06, 9.9], [9.39, 2.14, 0.38], [1.68, 6.41, 5.93], [10.25, 6.48, 2.94], [3.37, 6.81, 3.14], [8.13, 4.92, 8.36], [6.73, 6.55, 3.0], [5.16, 8.27, 7.64], [6.51, 10.22, 4.49], [4.21, 2.83, 4.28], [1.45, 0.83, 1.71], [6.54, 2.09, 8.86], [1.21, 3.89, 3.56], [4.17, 4.05, 1.13], [1.48, 1.43, 5.45], [10.65, 10.36, 10.06], [1.78, 2.26, 9.41], [2.12, 7.05, 9.28]], "O": [[8.54, 6.73, 1.87], [7.86, 0.36, 2.81], [6.47, 6.88, 6.66], [3.04, 8.25, 7.84], [5.82, 3.82, 5.33], [8.63, 9.01, 7.02], [0.66, 8.51, 6.26], [0.3, 3.98, 9.79], [0.44, 8.6, 8.92], [10.57, 0.09, 7.9], [2.91, 8.29, 10.84], [8.21, 5.81, 4.54], [7.1, 8.28, 4.22], [4.83, 1.04, 8.22], [9.2, 6.54, 7.33], [8.77, 8.46, 9.83], [0.14, 10.89, 4.55], [2.31, 2.09, 3.5], [2.66, 10.76, 6.23], [2.25, 10.12, 3.13], [3.51, 2.17, 6.11], [4.46, 8.15, 1.96], [0.61, 9.74, 0.91], [6.25, 4.2, 7.98], [0.72, 6.73, 0.06], [6.7, 8.37, 0.59], [2.33, 3.0, 0.57], [3.08, 5.42, 10.38], [8.15, 2.71, 4.37], [9.94, 8.09, 4.26], [3.96, 5.35, 7.07], [2.14, 0.1, 9.06], [7.92, 5.65, 10.27], [7.7, 2.9, 1.47], [5.32, 10.75, 2.84], [2.61, 7.79, 4.76], [9.54, 3.94, 7.23], [1.18, 7.61, 2.57], [7.69, 1.99, 7.03], [0.16, 5.47, 4.66], [5.93, 5.41, 1.4], [5.03, 6.1, 4.15], [10.46, 1.66, 2.2], [5.47, 3.59, 10.42], [1.23, 5.79, 7.81], [10.86, 4.62, 1.97], [5.04, 2.69, 2.43], [5.31, 9.86, 6.32], [3.33, 0.23, 0.9], [7.43, 0.04, 8.63], [1.29, 2.9, 7.27], [10.74, 2.62, 4.76], [5.63, 1.21, 5.18], [3.36, 3.38, 8.59], [8.15, 3.11, 9.81], [0.35, 1.39, 10.62], [6.07, 0.7, 0.03], [2.57, 4.42, 5.19], [2.67, 5.07, 2.25], [8.39, 0.08, 5.24], [5.13, 6.8, 9.4], [5.32, 9.32, 9.59], [8.85, 0.08, 0.07]], "Sn": [[0.92, 9.02, 4.26], [6.41, 1.35, 1.91], [8.72, 0.19, 7.16], [7.25, 9.97, 10.34], [9.44, 1.16, 3.84], [4.63, 4.88, 9.01], [8.36, 7.55, 5.61], [1.3, 4.81, 0.47], [1.6, 9.71, 7.55]]}}, "density": {"method": "The volume that VASP's r²SCAN+rVV10 gave after the learned potential's quench.", "known_error": "It was 4% from the measured density (root mean square) in 45 oxide glasses and dense films.", "g_per_cm3": 6.23}, "thermal_conductivity": {"method": "Calculated by the harmonic theory of Allen and Feldman, in r²SCAN+rVV10 without spin, by our plane-wave PAW DFT code. That relaxed the cell's atoms again at its volume, to 0.003 eV/Å, and found its force constants by perturbation theory, at 500 eV and Γ. They were interpolated to 4×4×4 wavevectors, with the long-ranged forces of the Born charges. A mode's diffusivity sums its couplings to the others by the heat flux, and we gave that sum's delta function a Gaussian's standard deviation of 1.1 meV, which is four spacings of the lower half of the modes. The modes have Bose–Einstein statistics, and the structure is frozen at every temperature. Anharmonicity, the long free paths of sound waves, any electrons' heat and a film's interfaces are left out.", "known_error": "It usually reads low, and it failed its check on films. For about 55 bulk oxide glasses at room temperature, it gave a median 0.8 of the measured value, and 0.65 to 1.1 for eight in ten. About a quarter of those were measured as diffusivities, which we multiplied by our own heat capacities. For 19 oxide and nitride films the median was 0.8 too, but that range was 0.5 to 1.6, and it predicted the changes between one laboratory's films no better than assuming none. In–Zn and In–Ga–Zn oxides read 0.45 to 0.75, and no oxide of Hf or Zr could be checked. Other temperatures are nearly unchecked, and the cold values can be much lower still, as Si₃N₄'s was at 100 K.", "at_300_k_w_per_m_k": 0.765, "along_x_y_and_z_at_300_k_w_per_m_k": [0.758, 0.77, 0.768], "by_temperature_w_per_m_k": {"100 K": 0.414, "150 K": 0.553, "200 K": 0.65, "250 K": 0.718, "300 K": 0.765, "400 K": 0.823, "500 K": 0.855, "600 K": 0.874}}, "dielectric_response": {"method": "Perturbation theory in r²SCAN+rVV10 by our DFT code, on a shifted 2×2×2 mesh, with the ions' part from the harmonic modes at Γ. One soft mode can dominate that part in a cell.", "known_error": "These weren't themselves checked against measurements. In 356 oxide cells both constants were a median 2% above those of a method in VASP, whose static constant erred by about 25% against measured oxides. That one was 1.6 to 1.8 times too high for five of nine films with much La or Zr, and only 0.4 to 0.6 of the four highest measured constants, those of Nb₂O₅, SrTa₂O₆, LaLuO₃ and a bismuth borate.", "electronic_dielectric_constant": 4.11, "static_dielectric_constant": 13.5, "mean_born_charges_e": {"Al": 2.81, "Ga": 2.92, "In": 3.29, "O": -2.07, "Sn": 4.01}}, "run_times": ["r²SCAN+rVV10 relaxation, perturbation theory with a field and Allen–Feldman sums in our DFT code (102 atoms): 611 s on 16 vCPUs (AMD EPYC)."]}